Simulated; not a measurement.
{"material": "A free film of θ (C2/m) Al2O3 with (100) faces, 3 layers of cations thick, at its crystal's own lattice, bare", "series": ["A free film of θ (C2/m) Al2O3 with (100) faces, at its crystal's own lattice, bare. What changes is the thickness."], "method": "Plane-wave PAW DFT in VASP 6.6.1, with static nuclei and a 600 eV cutoff, on a neutral periodic film of Al6O9 with 14 Å of vacuum and a dipole correction. It was cut from the crystal's r²SCAN+rVV10 structure (indexed on a cell of 11.771, 2.904 and 5.610 Å at 90.0°, 104.0° and 90.0°), with a face of 2.904 × 5.610 Å at 90.0°. Energies are on a 3×2 k-mesh that is shifted off Γ. Levels are on a 4×2 one with Γ, which can miss a band's edge, and so are HSE06's energies, as differences from r²SCAN+rVV10's. One-shot HSE06 is HSE06's energy and levels on r²SCAN+rVV10's orbitals, without self-consistency. There is no vibrational energy, substrate or electrode. The learned potential PET-MAD, with an electrostatic term of ours, relaxed 278 arrangements of a face on 1 cut between the layers of cations, with the inside held, and then 10 whole films. With its steps, r²SCAN+rVV10 relaxed 1 structure. No larger cell was searched, and no other phase unless the film fell into it. Every atom was free, with no symmetry. The other functionals' values are single points on that structure and on its crystal's. By our own marks, a film keeps its phase if at most a twentieth of its middle layers' bonds break, as few are new, and as vectors they lie within 0.35 Å of the crystal's on average. A bond that moves by over 1.2 Å counts as broken.", "known_errors": ["r²SCAN+rVV10's bare surface energies, as means over Wulff shapes, against 17 measured on oxides, nearly all by calorimetry on powders: 28% off on average (our mark is 25%), and 7 are too large in size; the changes between them are 79% off (mark 50%), and 37 of 49 go the right way. This missed our marks. The measurements disagree too: monoclinic ZrO2 has 3.45 J/m² by its heat of solution (Radha et al., 2009), and 1.93 by that of adsorbing water (Drazin and Castro, 2015).", "r²SCAN+rVV10's shifts of the outer atoms, against 18 from diffraction on TiO2, Al2O3, MgO and ZnO: 64% off on average (our mark is 40%), and 12 are too large in size; 16 of 18 have the right sign. This missed our marks.", "The crystals' ionisation energies in HSE06, one-shot or self-consistent, against 9 from photoemission on oxides and GaN: 7% off on average (our mark is 10%), and 3 are too large in size; the changes between them are 71% off (mark 50%), and 24 of 27 go the right way. This missed our marks.", "A search with twice the effort, from another seed, found a lower form, by over 0.02 J/m², in 0 of 40 bare films that keep their phase. The largest gain was 0.00 J/m², or 0% of their mean surface energy.", "The records give the forms so found, but a film with no such start may have missed as much.", "In PBEsol, Quantum ESPRESSO's energies for each area differ from VASP's by 1.1% on average, in 82 of our bare films.", "On average over the 27 of our bare Al2O3 films that had both, one-shot HSE06 differs from self-consistent HSE06 by 0.2% in the energy for each area, +0.06 eV (+0.8%) in the ionisation energy and -0.01 eV (-0.2%) in the gap."], "thickness_at_the_crystal's_density_nm": 0.86, "r²SCAN+rVV10_phase": "Of the 17 bonds that its middle has as cut, it has broken 0, and it has made 0 new. As vectors they lie 0.06 Å from the crystal's. The coordination there is 4.9. So it keeps its phase.", "energies": {"about": "The film's energy over that of its crystal, for the area of its two faces, so it's their mean.", "surface_energy_J_per_m2": {"r²SCAN+rVV10": 1.358, "r²SCAN": 1.145, "PBEsol": 1.058, "LDA": 1.28, "one-shot HSE06": 1.003, "HSE06": 1.0, "spread_as_percent_of_the_main_value": 26}, "the_compound's_usual_phase": "α (corundum, R-3c)", "the_film's_energy_over_that_phase's_crystal_meV_per_cation": {"r²SCAN+rVV10": 537.3, "r²SCAN": 442.6, "PBEsol": 453.4, "LDA": 561.6, "one-shot HSE06": 384.9, "HSE06": 383.7}, "its_own_crystal's_part_of_that_meV_per_cation": {"r²SCAN+rVV10": 76.9, "r²SCAN": 54.6, "PBEsol": 94.7, "LDA": 127.8, "one-shot HSE06": 45.1, "HSE06": 44.9}}, "r²SCAN+rVV10_stress": {"about": "The film's stress beyond its crystal's, as the mean of its two faces. It's positive where a face would shrink, and x is along the cell's first axis.", "surface_stress_N_per_m": {"xx": 2.14, "yy": 3.82, "xy": 0.0}}, "levels_eV": {"the_top's_vacuum_over_the_bottom's": {"r²SCAN+rVV10": -2.65, "r²SCAN": -2.66, "PBEsol": -2.48, "LDA": -2.49, "HSE06": -2.69}, "about_the_edges": "Against the vacuum beside each face. The film's own edges are its last filled and first empty levels, wherever in the film they lie. The crystal's edges are those of the bulk, placed by the mean potential at the middle layers' cations, so they leave out surface states and confinement.", "the_film's_own_edges": {"r²SCAN+rVV10": {"top": {"ionisation_energy": 5.86, "electron_affinity": 1.97}, "bottom": {"ionisation_energy": 8.51, "electron_affinity": 4.62}, "gap": 3.89}, "one-shot HSE06": {"top": {"ionisation_energy": 6.73, "electron_affinity": 1.85}, "bottom": {"ionisation_energy": 9.37, "electron_affinity": 4.5}, "gap": 4.87}, "HSE06": {"top": {"ionisation_energy": 6.65, "electron_affinity": 1.77}, "bottom": {"ionisation_energy": 9.34, "electron_affinity": 4.46}, "gap": 4.88}}, "the_crystal's_edges": {"r²SCAN+rVV10": {"top": {"ionisation_energy": 7.01, "electron_affinity": 1.45}, "bottom": {"ionisation_energy": 9.66, "electron_affinity": 4.09}, "gap": 5.56}, "one-shot HSE06": {"top": {"ionisation_energy": 7.86, "electron_affinity": 1.29}, "bottom": {"ionisation_energy": 10.5, "electron_affinity": 3.93}, "gap": 6.57}, "HSE06": {"top": {"ionisation_energy": 7.79, "electron_affinity": 1.18}, "bottom": {"ionisation_energy": 10.48, "electron_affinity": 3.87}, "gap": 6.61}}}, "r²SCAN+rVV10_structure": {"about": "Coordinations are Hoppe's effective ones, with their weighted bond lengths. An anion's charge is Bader's, with its hydrogens'. A face's anions are those down to 1.2 Å under its outer layer of cations.", "space_group_within_0.05_A": "Pm", "its_cut_leaves_two_like_faces": false, "the_crystal": {"coordination": 4.9, "bond_A": 1.85, "bader_charge_e": 2.5, "anions": ["4 O on 3 cations at 1.81 Å, -1.66 e", "2 O on 4 cations at 1.93 Å, -1.68 e"]}, "layers_of_cations_from_the_top": {"coordination": [4.5, 4.9, 4.2], "bond_A": [1.84, 1.846, 1.831], "bader_charge_e": [2.5, 2.5, 2.49]}, "spacings_between_them_A": [2.844, 2.961], "their_changes_from_the_crystal's_percent": [0.1, 3.2], "each_face's_anions_and_any_foreign_ones_inside": {"top": ["2 O on 3 cations at 1.87 Å, -1.66 e"], "bottom": ["1 O on 2 cations at 1.67 Å, -1.62 e", "1 O on 3 cations at 1.86 Å, -1.67 e", "1 O on 4 cations at 1.93 Å, -1.69 e"]}, "cell_A": [[2.904, 0.0, 0.0], [0.0, 5.61, 0.0], [0.0, 0.0, 21.7]], "fractional_positions": {"O": "0.5011 0.1996 0.6766; 0.5011 0.7628 0.6753; 0.0011 0.4766 0.5902; 0.0011 0.9868 0.5819; 0.5011 0.7048 0.5009; 0.5011 0.2489 0.4949; 0.0011 0.4648 0.4148; 0.0011 0.0351 0.3930; 0.5012 0.6800 0.3234", "Al": "0.0011 0.9820 0.6653; 0.5011 0.4800 0.6371; 0.5011 0.9796 0.5378; 0.0011 0.4988 0.5026; 0.5011 0.2356 0.4080; 0.0012 0.7321 0.3595"}}, "run_times": ["a crystal's r²SCAN+rVV10 relaxation in VASP, with steps from PET-MAD (10 atoms): 394 s on 16 vCPUs (Intel Xeon).", "a search of the faces with the learned potential PET-MAD, 2 runs (15 atoms): 106 to 128 s each on 16 vCPUs (AMD EPYC).", "a film's r²SCAN+rVV10 relaxation in VASP, with steps from PET-MAD (15 atoms): 245 s on 8 vCPUs (Intel Xeon).", "a film's single points in VASP, in r²SCAN+rVV10, r²SCAN, PBEsol and the LDA, with Bader's charges by critic2 (15 atoms): 222 s on 8 vCPUs (Intel Xeon).", "a film's one-shot HSE06 single point in VASP, after one in r²SCAN+rVV10 (15 atoms): 66 s on 16 vCPUs (AMD EPYC).", "a film's HSE06 single point in VASP, after one in r²SCAN+rVV10 (15 atoms): 301 s on 16 vCPUs (Intel Xeon).", "a crystal's single points in VASP, in r²SCAN+rVV10, r²SCAN, PBEsol and the LDA, with Bader's charges by critic2, 2 runs (10 atoms): 132 to 185 s each on 8 vCPUs (AMD EPYC).", "a crystal's one-shot HSE06 single point in VASP, after one in r²SCAN+rVV10, 3 runs (10 atoms): 91 to 212 s each on 8 vCPUs (AMD EPYC).", "a crystal's HSE06 single point in VASP, after one in r²SCAN+rVV10 (10 atoms): 283 s on 16 vCPUs (AMD EPYC).", "a crystal's single points in VASP, in r²SCAN+rVV10, r²SCAN, PBEsol and the LDA, with Bader's charges by critic2 (10 atoms): 132 s on 16 vCPUs (AMD EPYC).", "a crystal's HSE06 single point in VASP, after one in r²SCAN+rVV10, 2 runs (10 atoms): 512 to 780 s each on 32 vCPUs (AMD EPYC).", "a crystal's r²SCAN+rVV10 relaxation in VASP, with steps from PET-MAD (10 atoms): 409 s on 8 vCPUs (AMD EPYC)."]}